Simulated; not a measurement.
{"formula": "Ag2RuF6", "space_group": "P4_2/mnm", "property": "dielectric response", "method": {"name": "r²SCAN finite displacements for the vibrations and the Born charges, by forces and Berry phases, and HSE06 perturbation theory for the electronic permittivity, at 0 K, in its magnetic order", "program": "dft", "known_error": "In our tests of this method on magnetic insulators in which HSE06 gave a value, most of them with a U, the electronic permittivity was typically 5% from the measured one (12 crystals, whose mean errors reached 10%), and the static one typically 7% (15, many measured at room temperature, whose mean errors reached 21%), but no tested crystal had a moment on a 4d or 5d metal."}, "notes": ["Perturbation theory here doesn't take r²SCAN with spin, so the electronic permittivity is HSE06's, on the same structure.", "The indices and the reflectance, at normal incidence, hold well below the gap and above the vibrations, and the polarisability is by Clausius and Mossotti's relation. A single permittivity is a mean over directions, and the single index and the reflectance follow from the mean electronic permittivity. The principal indices are listed lowest first, and the birefringence is their spread.", "Tensors have x along a and y in the plane of a and b, and a Born tensor is that of the atom at its site's listed position, with a row for each direction of the field. An element's sites are numbered in the structure's order.", "The listed frequencies are harmonic, at Γ and transverse, with each degenerate set given once, and a negative one is imaginary. Stability away from Γ wasn't calculated.", "The remaining notes are on the crystal's structure and ground state.", "r²SCAN can choose the wrong magnetic order, or give one to a crystal that really has none."], "caution": "Some of these results are doubtful; see the notes after them.", "values": {"static_permittivity": null, "electronic_permittivity": 2.82, "ionic_permittivity": null, "refractive_index": 1.68, "principal_refractive_indices": [1.678, 1.678, 1.683], "birefringence": 0.004, "reflectance_below_the_gap": 0.064, "electronic_polarisability_Å3_per_formula_unit": 12.7, "static_permittivity_tensor": null, "electronic_permittivity_tensor": [[2.82, 0, 0], [0, 2.82, 0], [0, 0, 2.83]], "born_charges_e": [{"site": "Ag", "mean": 1.36, "tensor": [[1.27, 0.17, 0], [0.17, 1.27, 0], [0, 0, 1.53]]}, {"site": "Ru", "mean": 4.03, "tensor": [[4.06, 0.91, 0], [0.91, 4.06, 0], [0, 0, 3.96]]}, {"site": "F1", "mean": -1.16, "tensor": [[-1.45, -0.99, 0], [-0.99, -1.45, 0], [0, 0, -0.59]]}, {"site": "F2", "mean": -1.11, "tensor": [[-0.93, -0.4, -0.51], [-0.4, -0.93, -0.51], [-0.38, -0.38, -1.46]]}], "infrared_active_frequencies_cm-1": [35, 78, 131, 136, 213, 226, 259, 260, 331, 518, 528, 561], "permittivity_that_each_adds": null, "other_optical_frequencies_cm-1": [-40, -34, 13, 72, 74, 97, 102, 109, 123, 164, 167, 177, 188, 190, 216, 244, 263, 280, 314, 493, 494, 511, 573, 573, 579], "highest_polar_longitudinal_frequency_cm-1": 626}, "structure": {"cell": {"a": 5.153, "c": 10.57}, "sites": [["Ag", "4e", 0, 0, 0.3356], ["Ru", "2a", 0, 0, 0], ["F", "4f", 0.2596, 0.2596, 0], ["F", "8j", 0.3202, 0.3202, 0.3627]], "relaxed_in": "r²SCAN", "starting_structure": "a calculated one from the Open Quantum Materials Database"}, "ground_state": {"method": "r²SCAN", "program": "dft", "energy_above_hull_meV_per_atom": 0, "magnetic_order": "ferromagnetic", "kind_of_order_is_decided_in_this_method": false}, "notes_on_the_results": {"notes": ["The static permittivity is too unsure to count as a result. A vibration at Γ is imaginary, at 40i cm⁻¹, so in r²SCAN the crystal would distort, unless zero-point motion or heat holds it. The ions' response holds only at a minimum. Moving the atoms along the vibration at 40i cm⁻¹ would lower the space group to Pnnm. As calculated, the static permittivity would be 6.51 in the plane of a and b and 5.57 along c, with a mean of 6.20.", "The lowest optical vibration's kinetic energy is 100% F, and the highest one's 67% F and 33% Ru.", "By site, the lowest vibration's kinetic energy is 54% F2 and 46% F1.", "Where the gap without exact exchange is narrow or closed, as it is here, HSE06's electronic permittivity can be far off.", "The structure's symmetry forbids piezoelectricity.", "For comparison, the crystal was relaxed again and calculated wholly in PBEsol, with a U of 3.5 eV on Ru. Its volume there is 0.6% smaller. Its gap on the k-mesh is then 1.09 eV. That gives a mean electronic permittivity of 3.75 and a static one of 7.06, with the lowest vibration at 23i cm⁻¹. That relaxation, and any run in PBEsol with phonons or Berry phases, count in this record's times, but not in its values.", "The remaining notes are on the crystal's structure and ground state.", "The magnetic order is undecided, since the lowest states are too close to rank with confidence.", "The gap depends on the order: in r²SCAN and on the same k-points, another state, with opposed spins and no net moment, has a gap that is 0.09 eV wider.", "Without a U, the gap in r²SCAN of a compound with moments on an open d shell can be several times too narrow.", "The ground state leaves out spin–orbit coupling, which is strong on Ru, and can change or remove the moments, and with them the order and any gap."]}, "run_times": {"this_property": ["r²SCAN finite-difference Γ-point phonons with their ground state (18 atoms, 128 k-points, spin-polarised): 5.4 min on 16 vCPUs (Intel Xeon).", "r²SCAN single point with Berry-phase polarisation, 13 runs (18 atoms, 196 k-points, spin-polarised): 15 s to 2.0 min each on 16 vCPUs, summing to 11 min.", "HSE06 single point (18 atoms, 32 k-points, spin-polarised): 33 s on 16 vCPUs (Intel Xeon).", "HSE06 DFPT permittivity and Born charges with their ground state (18 atoms, 32 k-points, further k-points of its own for the field's response, spin-polarised): 5.7 min on 32 vCPUs (AMD EPYC).", "PBEsol+U single point, 5 runs (18 atoms, spin-polarised): from 9 s (18 k-points, light settings) to 33 s (150 k-points) on 4 vCPUs (AMD EPYC), summing to 79 s.", "PBEsol+U search for the lowest filling of the orbitals, 2 runs (18 atoms, 8 k-points, spin-polarised, light settings): 8 to 35 s each on 4 vCPUs (AMD EPYC).", "PBEsol+U relaxation (18 atoms, 75 k-points, spin-polarised, 7 steps): 13 s on 16 vCPUs (AMD EPYC).", "PBEsol+U single point with band energies, 2 runs (18 atoms, 150 k-points, spin-polarised): 11 s (bands at 21 k-points) and 17 s (bands at 46 k-points) on 16 vCPUs (AMD EPYC).", "PBEsol+U DFPT Γ-point phonons, permittivity and Born charges with their ground state (18 atoms, 72 k-points, further k-points of its own for the field's response, spin-polarised): 3.0 min on 16 vCPUs (Intel Xeon).", "Together these used 8.8 vCPU-hours."]}}